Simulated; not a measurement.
{"series": "Ir(CH2CHCH2)3* + O* → Ir(CH2CHCH2)2(CH2CHCH)* + OH*, on the clean faces of conductors", "what_changes": "the face", "about": "These values are gathered from the members' own records, and the series may have further members that aren't given here. A pair of members is compared in the methods that have both. The methods disagree on it if two put it in opposite orders, each by more than any stated margin, and it's otherwise too close to tell if one is within that margin. Signs are counted likewise. A percentage is null where the mean size is within the margin. Agreement between methods doesn't show that they're right.", "quantities": [{"quantity": "the reaction's energy, in eV", "methods_and_checks": ["Plane-wave PAW DFT. rev-vdW-DF2 made the structures and vibrations, from starts that learned potentials proposed, and r²SCAN+rVV10, optB88-vdW and RPBE are single points on those structures. optB88-vdW is close kin to rev-vdW-DF2, so their agreement shows little, and RPBE has no dispersion, so it binds large fragments too weakly. A star marks what is adsorbed. Each fragment is alone in its cell on a clean face, where a film that grows is crowded and rough. Energies are electronic, with no zero-point energy unless they say so. Against 9 binding energies of H, O and small molecules on Ru, Rh and Ir, derived from measurements, the mean absolute error was 0.33 eV (29% of the mean size) in rev-vdW-DF2, 0.49 (43%) in r²SCAN+rVV10, 0.33 (29%) in optB88-vdW and 0.29 (25%) in RPBE. In rev-vdW-DF2, all of them were too strong. RPBE's error is mostly that of NH₃ and two alkanes, which it binds too weakly or not at all. In rev-vdW-DF2, 7 differences between them of over 0.2 eV (0.61 on average) were 25% off, and 100% had the right sign. So rev-vdW-DF2 missed our pass mark (0.2 eV and 25%, with differences under 50% off and 85% right in sign). Trends between faces are barely tested. No measured case had a halogen, a precursor or a large ligand, or was on Mo or a compound. In all 26 whole reactions that were checked against tabulated enthalpies (of metal halides, carbonyls and RuO₄), all four methods put the way from the gaseous precursor to the film too far uphill, by a mean 1.6 to 1.9 eV a molecule (47% to 57% of the mean size). Their spread doesn't show this error, and how it's shared among the steps is unknown."], "members": [{"member": "Ir(100)", "note": "Ir(CH2CHCH2)3* is taken as it lands from the gas, with no full bond from its Ir to the slab. A form with one may be much lower, and may be the one in which it lands on another face.", "rev-vdW-DF2": -3.85, "r²SCAN+rVV10": -4.19, "optB88-vdW": -3.67, "RPBE": -2.76}, {"member": "Ir(111)", "note": "Ir(CH2CHCH2)3* is taken as it lands from the gas, with no full bond from its Ir to the slab. A form with one may be much lower, and may be the one in which it lands on another face.", "rev-vdW-DF2": -2.39, "r²SCAN+rVV10": -2.73, "optB88-vdW": -2.19, "RPBE": -1.2}, {"member": "Ir(211)", "rev-vdW-DF2": -0.52, "r²SCAN+rVV10": -0.5, "optB88-vdW": -0.49, "RPBE": -0.36}], "agreement": {"margin": 0.05, "all methods but RPBE": {"on_each_member's_sign": {"agree": 3, "disagree": 0}, "on_each_pair's_order": {"agree": 3, "disagree": 0}}, "all methods": {"on_each_member's_sign": {"agree": 3, "disagree": 0}, "on_each_pair's_order": {"agree": 3, "disagree": 0}}, "r²SCAN+rVV10 against rev-vdW-DF2": {"on_each_member's_sign": {"agree": 3, "disagree": 0}, "on_each_pair's_order": {"agree": 3, "disagree": 0}, "mean_difference": -0.22, "mean_absolute_difference_as_percent_of_the_mean_size": 10.4, "mean_absolute_difference_in_changes_between_members_as_percent_of_their_mean_size": 10.8}, "optB88-vdW against rev-vdW-DF2": {"on_each_member's_sign": {"agree": 3, "disagree": 0}, "on_each_pair's_order": {"agree": 3, "disagree": 0}, "mean_difference": 0.137, "mean_absolute_difference_as_percent_of_the_mean_size": 6.1, "mean_absolute_difference_in_changes_between_members_as_percent_of_their_mean_size": 5.1}, "RPBE against rev-vdW-DF2": {"on_each_member's_sign": {"agree": 3, "disagree": 0}, "on_each_pair's_order": {"agree": 3, "disagree": 0}, "mean_difference": 0.813, "mean_absolute_difference_as_percent_of_the_mean_size": 36.1, "mean_absolute_difference_in_changes_between_members_as_percent_of_their_mean_size": 30.9}}}, {"quantity": "the barrier, as the rise from the reactants to the highest of them, the top and the products, in eV", "methods_and_checks": ["Plane-wave PAW DFT. rev-vdW-DF2 made the structures and vibrations, from starts that learned potentials proposed, and r²SCAN+rVV10, optB88-vdW and RPBE are single points on those structures. optB88-vdW is close kin to rev-vdW-DF2, so their agreement shows little, and RPBE has no dispersion, so it binds large fragments too weakly. A star marks what is adsorbed. Each fragment is alone in its cell on a clean face, where a film that grows is crowded and rough. Energies are electronic, with no zero-point energy unless they say so. Against 15 barriers of small molecules on Ru, Rh, Ir and NiAl, derived from measurements (three are those of functionals that match molecular beams, one of them RPBE), the mean absolute error was 0.41 eV (46% of the mean size) in rev-vdW-DF2, 0.50 (55%) in r²SCAN+rVV10, 0.35 (39%) in optB88-vdW and 0.16 (18%) in RPBE. On average rev-vdW-DF2 put the 7 from the gas 0.56 eV (77%) too low, the 5 splittings on the surface 0.29 eV (31%) too low and the 3 recombinations 0.28 eV (22%) too high. In rev-vdW-DF2, 29 differences between them of over 0.2 eV (0.87 on average) were 58% off, and 86% had the right sign. So rev-vdW-DF2 missed our pass mark (0.2 eV and 25%, with differences under 50% off and 85% right in sign). RPBE met it. Trends between faces are barely tested. No measured case had a halogen, a precursor or a large ligand, or was on Mo or a silicide. In all 26 whole reactions that were checked against tabulated enthalpies (of metal halides, carbonyls and RuO₄), all four methods put the way from the gaseous precursor to the film too far uphill, by a mean 1.6 to 1.9 eV a molecule (47% to 57% of the mean size). Their spread doesn't show this error, and how it's shared among the steps is unknown."], "members": [{"member": "Ir(100)", "note": "Ir(CH2CHCH2)3* is taken as it lands from the gas, with no full bond from its Ir to the slab. A form with one may be much lower, and may be the one in which it lands on another face. ", "rev-vdW-DF2": 0.33, "r²SCAN+rVV10": 0.27, "optB88-vdW": 0.39, "RPBE": 0.49}, {"member": "Ir(111)", "note": "Ir(CH2CHCH2)3* is taken as it lands from the gas, with no full bond from its Ir to the slab. A form with one may be much lower, and may be the one in which it lands on another face.", "rev-vdW-DF2": 0.97, "r²SCAN+rVV10": 0.95, "optB88-vdW": 1.04, "RPBE": 1.13}, {"member": "Ir(211)", "rev-vdW-DF2": 1.91, "r²SCAN+rVV10": 2.13, "optB88-vdW": 1.89, "RPBE": 2.28}], "agreement": {"margin": 0.05, "all methods but RPBE": {"on_each_member's_sign": {"agree": 3, "disagree": 0}, "on_each_pair's_order": {"agree": 3, "disagree": 0}}, "all methods": {"on_each_member's_sign": {"agree": 3, "disagree": 0}, "on_each_pair's_order": {"agree": 3, "disagree": 0}}, "r²SCAN+rVV10 against rev-vdW-DF2": {"on_each_member's_sign": {"agree": 3, "disagree": 0}, "on_each_pair's_order": {"agree": 3, "disagree": 0}, "mean_difference": 0.0467, "mean_absolute_difference_as_percent_of_the_mean_size": 9.3, "mean_absolute_difference_in_changes_between_members_as_percent_of_their_mean_size": 17.7}, "optB88-vdW against rev-vdW-DF2": {"on_each_member's_sign": {"agree": 3, "disagree": 0}, "on_each_pair's_order": {"agree": 3, "disagree": 0}, "mean_difference": 0.0367, "mean_absolute_difference_as_percent_of_the_mean_size": 4.7, "mean_absolute_difference_in_changes_between_members_as_percent_of_their_mean_size": 5.7}, "RPBE against rev-vdW-DF2": {"on_each_member's_sign": {"agree": 3, "disagree": 0}, "on_each_pair's_order": {"agree": 3, "disagree": 0}, "mean_difference": 0.23, "mean_absolute_difference_as_percent_of_the_mean_size": 21.5, "mean_absolute_difference_in_changes_between_members_as_percent_of_their_mean_size": 13.3}}}]}